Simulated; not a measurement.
{"formula": "LiMnAs", "space_group": "P4/nmm", "property": "effective masses", "method": {"name": "r²SCAN without spin–orbit coupling or phonons, as the bare bands' conductivity masses, averaged over each edge's carriers at 300 K", "program": "The DFT code and BoltzTraP2 26.3.1", "known_error": "We have no test on magnets, whose masses depend strongly on the functional."}, "notes": ["A carrier's mass is the harmonic mean over directions.", "The distance to the next band is the least at one k-point, among the states within 0.1 eV of the edge.", "Spin–orbit coupling splits a degenerate valence top, and can make the holes' density-of-states mass lighter.", "The moments are held in their order, which a real crystal may have lost at 300 K. Another order, even of nearly the same energy, can halve or double a heavy mass.", "The remaining notes are on the crystal's structure and ground state.", "r²SCAN can choose the wrong magnetic order, or give one to a crystal that really has none."], "caution": "Some of these results are doubtful; see the notes after them.", "values": {"electron_mass_mₑ": 0.75, "electron_masses_by_direction_mₑ": {"in the ab plane": 0.83, "along c": 0.62}, "electron_density_of_states_mass_mₑ": 1.2, "effective_density_of_conduction_states_at_300_K_per_cm3": 3.5e+19, "distance_to_the_next_conduction_band_of_its_spin_eV": 0.0, "hole_mass_mₑ": 0.97, "hole_masses_by_direction_mₑ": {"in the ab plane": 0.67, "along c": 8.2}, "hole_density_of_states_mass_mₑ": 2.3, "effective_density_of_valence_states_at_300_K_per_cm3": 8.6e+19, "distance_to_the_next_valence_band_of_its_spin_eV": 0.0}, "structure": {"origin_choice": 2, "cell": {"a": 4.218, "c": 6.122}, "sites": [["Li", "2a", 0.75, 0.25, 0], ["Mn", "2b", 0.75, 0.25, 0.5], ["As", "2c", 0.25, 0.25, 0.2617]], "relaxed_in": "r²SCAN", "starting_structure": "a measured one from the Crystallography Open Database"}, "ground_state": {"method": "r²SCAN", "program": "dft", "energy_above_hull_meV_per_atom": 0, "magnetic_order": "antiferromagnetic"}, "notes_on_the_results": {"notes": ["Two bands of one spin meet at the conduction bottom.", "Two bands of one spin meet at the valence top.", "The gap of these bands, 0.85 eV, is well under HSE06's, 1.41, so their edges may be other states than the real ones, or have other shapes.", "The magnetic cell is twice as large as the crystal's primitive cell. That folds the bands, so the next band can be the same one, brought from another wavevector.", "The remaining notes are on the crystal's structure and ground state.", "Without a U, the gap in r²SCAN of a compound with moments on an open d shell can be several times too narrow."]}, "run_times": {"this_property": ["r²SCAN single point with band energies, 6 runs (12 atoms, 243 k-points, spin-polarised): from 10 s (bands at 40 k-points) to 20 s (bands at 243 k-points) on 16 vCPUs (AMD EPYC), summing to 1.7 min.", "r²SCAN single point with band energies (12 atoms, 243 k-points, bands at 1 k-point, spin-polarised): 14 s on 4 vCPUs (AMD EPYC).", "BoltzTraP2, band interpolation and Boltzmann transport (12 atoms, 14 bands, 641 irreducible k-points): 19 s on 4 vCPUs (AMD EPYC).", "Together these used 30 vCPU-minutes."]}}